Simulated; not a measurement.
{"formula": "Cr3W(PO4)6", "space_group": "P1", "property": "magnetic ordering temperature, exchange couplings and magnons", "method": {"name": "r²SCAN+U (U = 1 eV on Cr and 3 eV on W) fit to collinear orders' energies, with a classical Monte Carlo", "program": "The DFT code and UppASD 6.0.2", "known_error": "On oxides and fluorides with a U it was mostly too low, and came within a quarter of the measured ordering temperature for 7 of 9 in our first test but only 1 of 11 in a second, where it gave 0.1 to 2 times the measured one, and it was far too high for a ferromagnetic iodide."}, "notes": ["The couplings are from the energies of collinear orders, with the relaxed crystal held. 27 runs were made, in cells of up to 68 atoms. The k-meshes have 24 to 48 points.", "The Curie–Weiss temperature is much rougher than an ordering temperature, and can have the wrong sign where couplings compete.", "A coupling's neighbours are the number of such pairs that an atom of its first site has, on average.", "With the same couplings, quantum spins S would have mean-field and Curie–Weiss temperatures (S + 1)/S times as large as these classical ones.", "With a U the couplings and magnons may still be too strong. Classical spins order too low, which can hide that in the temperature.", "An element's sites are numbered as they come in the structure.", "The values leave out spin–orbit coupling.", "The remaining notes are on the crystal's structure and ground state.", "r²SCAN+U can choose the wrong magnetic order, or give one to a crystal that really has none.", "With a U, an order of the d orbitals can distort a crystal far more than it really does."], "caution": "The crystal's structure or ground state is in some doubt; see the notes after the results.", "structure": {"cell": {"a": 8.269, "b": 8.277, "c": 8.659, "alpha": 61.6, "beta": 61.64, "gamma": 60.09}, "sites": [["Cr", "1a", 0, 0, 0], ["Cr", "1a", 0.2056, 0.2193, 0.3548], ["Cr", "1a", 0.4999, 0.5048, 0.4848], ["W", "1a", 0.7135, 0.7189, 0.8424], ["P", "1a", 0.1119, 0.3837, 0.6667], ["P", "1a", 0.3144, 0.893, 0.179], ["P", "1a", 0.3807, 0.8331, 0.6654], ["P", "1a", 0.6054, 0.3181, 0.1803], ["P", "1a", 0.8281, 0.1168, 0.6691], ["P", "1a", 0.8847, 0.6114, 0.1838], ["O", "1a", 0.0205, 0.0924, 0.5092], ["O", "1a", 0.0418, 0.4052, 0.2091], ["O", "1a", 0.056, 0.2308, 0.8496], ["O", "1a", 0.0775, 0.3806, 0.5115], ["O", "1a", 0.1146, 0.964, 0.1559], ["O", "1a", 0.2333, 0.8511, 0.8501], ["O", "1a", 0.3142, 0.3746, 0.6301], ["O", "1a", 0.3354, 0.0497, 0.2034], ["O", "1a", 0.3375, 0.6965, 0.33], ["O", "1a", 0.367, 0.0261, 0.5093], ["O", "1a", 0.3748, 0.6766, 0.624], ["O", "1a", 0.3953, 0.3423, 0.2209], ["O", "1a", 0.4768, 0.8579, 0.9933], ["O", "1a", 0.5872, 0.7612, 0.687], ["O", "1a", 0.6301, 0.354, 0.3255], ["O", "1a", 0.6528, 0.4851, 0.9947], ["O", "1a", 0.6672, 0.314, 0.6353], ["O", "1a", 0.6934, 0.6276, 0.3406], ["O", "1a", 0.7511, 0.1221, 0.1586], ["O", "1a", 0.7597, 0.9565, 0.6951], ["O", "1a", 0.844, 0.6608, 0.0038], ["O", "1a", 0.857, 0.0598, 0.851], ["O", "1a", 0.9566, 0.586, 0.6981], ["O", "1a", 0.9607, 0.7611, 0.1493]], "relaxed_in": "r²SCAN+U (U = 1 eV on Cr and 3 eV on W)", "starting_structure": "a calculated one from the Materials Project"}, "values": {"curie_temperature_K": 69, "mean_field_temperature_K": 101, "curie_weiss_temperature_K": 99, "model_keeps_the_order": true, "magnon_bandwidth_meV": 45, "spin_wave_stiffness_meV_Å2": 110, "exchange_stiffness_pJ_per_m": 0.62, "mean_spins_with_what_they_induce_μB": {"Cr1": 2.0, "Cr2": 2.0, "Cr3": 2.0}, "chief_couplings": [{"pair": "Cr1–Cr2", "distance_Å": 4.67, "neighbours": 1, "J_meV": 8.5}, {"pair": "Cr1–Cr2", "distance_Å": 5.38, "neighbours": 1, "J_meV": 3.6}, {"pair": "Cr1–Cr2", "distance_Å": 5.4, "neighbours": 1, "J_meV": 4.6}, {"pair": "Cr1–Cr2", "distance_Å": 5.49, "neighbours": 1, "J_meV": 0.5}, {"pair": "Cr2–Cr3", "distance_Å": 4.84, "neighbours": 1, "J_meV": 5.1}, {"pair": "Cr2–Cr3", "distance_Å": 4.86, "neighbours": 1, "J_meV": 1.9}, {"pair": "Cr2–Cr3", "distance_Å": 4.91, "neighbours": 1, "J_meV": 4.2}, {"pair": "Cr1–Cr3", "distance_Å": 5.89, "neighbours": 1, "J_meV": 1.8}, {"pair": "Cr1–Cr3", "distance_Å": 5.93, "neighbours": 1, "J_meV": 2.7}, {"pair": "Cr1–Cr3", "distance_Å": 5.96, "neighbours": 1, "J_meV": 1.7}, {"pair": "Cr1–Cr3", "distance_Å": 6.04, "neighbours": 1, "J_meV": 1.3}, {"pair": "Cr1–Cr3", "distance_Å": 6.06, "neighbours": 1, "J_meV": 1.9}, {"pair": "Cr1–Cr3", "distance_Å": 6.08, "neighbours": 1, "J_meV": 0.8}]}, "ground_state": {"method": "r²SCAN+U", "program": "dft", "energy_above_hull_meV_per_atom": 28, "magnetic_order": "ferromagnetic"}, "notes_on_the_results": {"notes": ["They are fitted to E = −Σ J e·e over pairs of unit vectors, so a positive J favours parallel spins. There are 16 couplings, out to 8.3 Å, which take in those of longer bonds. Of the couplings, 3 are too small to tell from none, and taken as none. The fit has no separate term for 4 bonds within that reach, the shortest at 8.27 Å, so their couplings are either missing or taken in by others. The fit misses the energies by 0.14 meV per spin, where those energies span 19 meV per spin.", "All of one atom's couplings add up to: Cr1 +27.4, Cr2 +28.4, Cr3 +21.4 meV.", "In the model this order is stable against every small turn, so no spiral, canting or other order lies lower.", "The magnons are from linear spin-wave theory without anisotropy. Their stiffness is the geometric mean of three principal values that run from 82 to 130 meV Å².", "The remaining notes are on the crystal's structure and ground state.", "The crystal's relaxation began in space group R3 with 34 atoms in the primitive cell, and didn't keep that symmetry.", "In our tests on oxides of tetravalent or pentavalent Cr, so narrow a gap in r²SCAN with a U was typically a quarter of HSE06's. So it may be several times too narrow, though the only one that we could set against measurement was too wide."]}, "run_times": {"this_property": ["r²SCAN+U single point, 27 runs (spin-polarised): from 45 s (34 atoms, 48 k-points) to 2.0 min (68 atoms, 24 k-points) on 16 vCPUs (AMD EPYC), summing to 41 min.", "UppASD, classical Heisenberg Monte Carlo temperature scan with the model's ground state and spin waves (3 spins and 13 couplings per cell, supercells of some thousands of spins): 23 s on 16 vCPUs (AMD EPYC).", "Together these used 11 vCPU-hours."]}}